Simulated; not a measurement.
{"formula": "Y10Sn3Te3", "space_group": "P-62m", "property": "orbital make-up of the electronic states", "method": {"name": "r²SCAN, with Löwdin's projections of the states", "program": "our DFT code", "known_error": "In our tests on 61 crystals, our DFT code and VASP agreed within 0.05 eV on a centre and 1 point on a share nine times in ten, but another choice of orbitals often changes a share by 10 to 60% of itself, and typically moves a centre by 0.1 eV, or by 0.3 for an early metal's d and 0.7 for a metal's p."}, "notes": ["Our DFT code projects the states on free atoms' orbitals, made orthogonal by Löwdin's method, and our own script averages over energy, so counts and shares are approximate.", "A shell's centre is the mean energy of the middle 80% of its filled states, over all its element's atoms, and its marks are the means around their 10% and 90% points. Its count includes its share of the bonds, so a formally empty shell has one too.", "Energies are from the Fermi level, and states are counted down to −17 eV. A shell may have gaps between its marks, so its centre is a mean and needn't be a level. Weight in a distant band can pull a mark far out, and the centre too.", "Densities of states are of both spins, and are converged to about 5%, except beside narrow peaks and in dips. Those at the Fermi level are averaged over about 0.1 eV, so beside a steep edge they take in its tail.", "The rest of the states lies in shells that aren't named, such as most elements' outer s, or in no orbital, as between the atoms. Most metals' empty p shells aren't projected on, so their neighbours' counts and shares take in part of that weight.", "The d shell of Y is wide enough to take in part of the neighbours' states, so its weight in the filled states and at the Fermi level can be too high.", "These states are calculated without spin–orbit coupling, which would split Sn 5p and Te 5p."], "caution": "The crystal's structure or ground state is in some doubt; see the notes after the results.", "structure": {"cell": {"a": 9.021, "c": 6.341}, "sites": [["Y", "3f", 0.2471, 0, 0], ["Y", "3g", 0.7514, 0, 0.5], ["Y", "4h", "1/3", "2/3", 0.2489], ["Sn", "3f", 0.6118, 0, 0], ["Te", "3g", 0.3858, 0, 0.5]], "relaxed_in": "r²SCAN", "starting_structure": "a calculated one from the Alexandria database"}, "values": {"filled_shells": {"Y 4d": {"electrons_per_atom": 2.2, "centre_eV": -1.93, "lower_mark_eV": -6.2, "upper_mark_eV": -0.3}, "Sn 5s": {"electrons_per_atom": 1.3, "centre_eV": -7.79, "lower_mark_eV": -8.1, "upper_mark_eV": -6.0}, "Sn 5p": {"electrons_per_atom": 3.2, "centre_eV": -2.22, "lower_mark_eV": -4.1, "upper_mark_eV": -1.4}, "Te 5s": {"electrons_per_atom": 1.6, "centre_eV": -12.8, "lower_mark_eV": -13.0, "upper_mark_eV": -11.8}, "Te 5p": {"electrons_per_atom": 4.3, "centre_eV": -4.64, "lower_mark_eV": -5.4, "upper_mark_eV": -3.1}}, "states_at_the_fermi_level_per_eV_per_atom": 0.54, "mean_states_per_eV_per_atom_in_ranges_from_the_fermi_level": {"−1.5 to 0 eV": 0.51, "−0.3 to 0 eV": 0.47, "0 to 0.3 eV": 0.67, "0 to 1.5 eV": 0.81}, "shares_at_the_fermi_level_percent": {"Y 4d": 86, "Sn 5p": 3, "Te 5p": 2, "the rest": 8}, "states_at_the_fermi_level_per_eV_per_atom_of_its_element": {"Y 4d": 0.74, "Sn 5s": 0.005, "Sn 5p": 0.093, "Te 5s": 0.01, "Te 5p": 0.057}}, "ground_state": {"method": "r²SCAN", "program": "our DFT code", "energy_above_hull_meV_per_atom": 36, "magnetic_order": "ferromagnetic"}, "notes_on_the_results": {"notes": ["Within 1.5 eV of the Fermi level the density of states, per eV and atom and averaged over about 0.1 eV, is highest (1.06) at +1.10 eV. Within 1.5 eV of the Fermi level it is lowest (0.10) at −1.35 eV.", "The remaining notes are on the crystal's structure and ground state.", "DFT often gives a metal weak moments that the real one lacks, so this one's may not be real."]}, "run_times": {"this_property": ["Our DFT code, r²SCAN single point with density of states (16 atoms, 150 k-points, 891-point k-mesh for the density of states, spin-polarised): 3.1 min on 16 vCPUs (AMD EPYC)."]}}